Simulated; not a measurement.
{"formula": "Cs2ZrI4Cl2", "space_group": "C2/m", "property": "band gap", "method": {"name": "HSE06, without phonons or spin–orbit coupling, but for the values that name the coupling", "program": "dft", "known_error": "In our tests on 150 semiconductors to which it gave 1 to 4 eV, HSE06 missed the measured gap by 0.3 eV on average, and was up to about 1 eV too narrow in ionic ones."}, "notes": ["HSE06's band edges were sought on its k-mesh, at points where the ground state's bands lie at or near their edges, and where its own levels pointed to a narrower gap. So a place that symmetry doesn't fix is usually taken from those bands, and is only rough.", "The change that spin–orbit coupling makes to the gap is from HSE06 made self-consistent with it.", "In our tests on 16 gaps under 4 eV, HSE06 with the coupling was 0.2 eV narrower than measured on average, and it can be 1 eV narrower in an ionic crystal.", "Coordinates of k are in the reciprocal axes of the conventional cell."], "structure": {"cell": {"a": 13.21, "b": 8.15, "c": 6.601, "beta": 97.91}, "sites": [["Cs", "4i", 0.3409, 0, 0.7011], ["Zr", "2a", 0, 0, 0], ["I", "8j", 0.1003, 0.25, 0.791], ["Cl", "4i", 0.1442, 0, 0.2749]], "relaxed_in": "r²SCAN+rVV10", "starting_structure": "a calculated one from the Alexandria database"}, "values": {"band_gap_eV": 2.91, "gap_type": "indirect, but nearly direct", "valence_top_at": "near k = (0, 0, 0.33)", "conduction_bottom_at": "zone-boundary point k = (1, 0, −0.5)", "least_direct_gap_eV": 2.94, "least_direct_gap_at": "Γ", "band_gap_with_spin_orbit_eV": 2.74, "least_direct_gap_with_spin_orbit_eV": 2.75}, "ground_state": {"method": "r²SCAN+rVV10", "program": "dft", "energy_above_hull_meV_per_atom": 27, "band_gap_eV": 2.29, "band_gap_with_spin_orbit_eV": 2.15, "magnetic_order": "none"}, "run_times": {"this_property": ["HSE06 single point with band energies, 2 runs (9 atoms): 13 s (12 k-points, bands at 2 k-points) and 23 s (36 k-points, bands at 4 k-points) on 16 vCPUs (Intel Xeon).", "HSE06+SOC single point with band energies (9 atoms, 12 k-points, bands at 2 k-points): 85 s on 16 vCPUs (Intel Xeon).", "Together these used 32 vCPU-minutes."]}}